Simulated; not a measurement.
{"formula": "KS3", "space_group": "P2_1/c", "property": "refractive index and optical absorption", "method": {"name": "r²SCAN+rVV10 by independent particles, moved to HSE06's gap, without excitons, local fields, phonons or spin–orbit coupling", "program": "dft", "known_error": "In our tests on 54 crystals with direct gaps over 1.2 eV, it missed the refractive index measured below the gap by 3% on average, while Abbe numbers were about a quarter too high, and absorption near the edge was often only half the measured."}, "notes": ["Local fields, which are strong in a molecule or a molecular ion, would lower the index most along its bonds, and can halve the birefringence.", "The onsets share the error of HSE06's gap. In our tests on 150 semiconductors to which it gave 1 to 4 eV, HSE06 missed the measured gap by 0.3 eV on average, and was up to about 1 eV too narrow in ionic ones.", "Coordinates of k are in the reciprocal axes of the conventional cell.", "The remaining notes are on the crystal's structure and ground state.", "The gap in r²SCAN+rVV10 is typically 20 to 30% too narrow, by our tests."], "structure": {"cell": {"a": 6.413, "b": 11.754, "c": 11.773, "beta": 106.44}, "sites": [["K", "4e", 0.2016, 0.1132, 0.4147], ["K", "4e", 0.2842, 0.6396, 0.4757], ["S", "4e", 0.0246, 0.0838, 0.838], ["S", "4e", 0.1121, 0.1816, 0.7168], ["S", "4e", 0.206, 0.1248, 0.0062], ["S", "4e", 0.2804, 0.6116, 0.0627], ["S", "4e", 0.431, 0.549, 0.2274], ["S", "4e", 0.4422, 0.1231, 0.7238]], "relaxed_in": "r²SCAN+rVV10", "starting_structure": "a calculated one from the Materials Project"}, "values": {"refractive_index_at_long_wavelengths": 2.14, "electronic_permittivity": 4.59, "refractive_index_at_589_nm": 2.32, "refractive_index_at_589_nm_by_polarisation": {"at 27° from a": 2.17, "along b": 2.26, "at 11° from c": 2.51}, "birefringence_at_long_wavelengths": 0.224, "birefringence_at_589_nm": 0.341, "abbe_number": 5.8, "onset_of_direct_absorption_at_1_per_μm_eV": 2.77, "onset_above_band_gap_eV": 0.21, "onset_of_direct_absorption_at_10_per_μm_eV": 2.88, "direct_absorption_at_589_nm_per_μm": 0, "efficiency_of_an_ideal_solar_cell_0.5_μm_thick_by_direct_absorption_percent": 7.0}, "ground_state": {"method": "r²SCAN+rVV10", "program": "dft", "energy_above_hull_meV_per_atom": 1, "magnetic_order": "none"}, "notes_on_the_results": {"notes": ["Every transition is moved up by 0.74 eV, which makes the least direct gap 2.75 eV, as in HSE06. The band gap in HSE06 is 2.56 eV, and without phonons nothing is absorbed between the two.", "The transition across r²SCAN+rVV10's least direct gap, at a point near k = (0.2, 0, −0.11), is weak: its Kane energy 2|p|²/m is 0.17 eV, as a mean over polarisations. The first transition at that point whose mean Kane energy is 1 eV or more lies 2.38 eV higher.", "Some polarisation reaches 1 per μm at 2.75 eV, and at 2.87 eV all of them do, a spread of 0.12 eV. The first polarisation lies at 22° from a and the last at 49° from a, 71° apart.", "Up to 10 eV, the mean ε₂, smoothed, has peaks of 4.0 at 3.2 eV, 2.9 at 4.8 eV, 4.2 at 5.8 eV and 7.3 at 9.2 eV.", "Sunlight (AM1.5G) offers 5.5 mA/cm² above the band gap of 2.56 eV, of which a film 500 nm thick on a mirror, with no reflection at its front, absorbs 3.4 by direct transitions. With only the radiative loss of a perfect absorber with that gap, a film's efficiency would be 7.0%."]}, "run_times": {"this_property": ["HSE06 single point with band energies (32 atoms, 12 k-points, bands at 7 k-points): 38 s on 32 vCPUs (AMD EPYC).", "r²SCAN+rVV10 single point with independent-particle optics, 2 runs (32 atoms, 24 k-points): 31 s (1 k-point for the optics, 57 empty bands) and 12 min (152 empty bands) on 16 vCPUs (AMD EPYC).", "Together these used 3.6 vCPU-hours."]}}